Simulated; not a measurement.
{"formula": "Ba2CeCo2O6", "space_group": "C2/m", "property": "magnetic ground state among collinear orders", "method": {"name": "r²SCAN+U (U = 1 eV on Ce and 2.3 eV on Co)", "program": "dft", "known_error": "On oxides and halides with a U in our tests, it told rightly whether a magnet has a net moment or is an antiferromagnet in 158 of 184, missed measured ordered moments by 0.3 μB on average, and gave an order to 10 of 11 that really have none."}, "notes": ["The moments are spins alone, and a site's is that within a sphere whose radius is about 0.4 of its atom's shortest bond.", "A label such as O1 counts that element's sites, in the structure's order.", "In our tests on oxides, the gap in r²SCAN with a U missed measured ones by 0.5 eV on average, and was about as often too wide as too narrow.", "With a U, an order of the d orbitals can distort a crystal far more than it really does."], "caution": "Some of these results are doubtful; see the notes after them.", "structure": {"cell": {"a": 10.608, "b": 5.967, "c": 6.636, "beta": 120.52}, "sites": [["Ba", "4i", 0.2155, 0, 0.6779], ["Ce", "2a", 0, 0, 0], ["Co", "4i", 0.439, 0, 0.254], ["O", "4i", 0.2391, 0, 0.1144], ["O", "8j", 0.0561, 0.2498, 0.2911]], "relaxed_in": "r²SCAN+U (U = 1 eV on Ce and 2.3 eV on Co)", "starting_structure": "a calculated one from the Alexandria database"}, "values": {"magnetic_order": "antiferromagnetic", "kind_of_order_is_decided_in_this_method": true, "net_moment_μB_per_formula_unit": 0.0, "site_moments_μB": {"Ce": [0.04, -0.04], "Co": [2.35, -2.35], "O1": [0.1, -0.1], "O2": [0.08, -0.08]}, "list_of_orders": [{"order": "the ground state's order (spins opposed in none of the Co–Co pairs at 2.84 Å, all at 4.18 Å and half at 4.76 Å)", "energy_meV_per_magnetic_atom": -1.9}, {"order": "spins opposed in none of the Co–Co pairs at 2.84 Å, all at 4.18 Å and all at 4.76 Å", "energy_meV_per_magnetic_atom": -1.4}, {"order": "spins opposed in none of the Co–Co pairs at 2.84 Å, none at 4.18 Å and all at 4.76 Å", "energy_meV_per_magnetic_atom": -0.9}, {"order": "spins opposed in none of the Co–Co pairs at 2.84 Å, all at 4.18 Å and none at 4.76 Å", "energy_meV_per_magnetic_atom": -0.3}, {"order": "parallel spins", "energy_meV_per_magnetic_atom": 0}, {"order": "spins opposed in all of the Co–Co pairs at 2.84 Å, all at 4.18 Å and half at 4.76 Å", "energy_meV_per_magnetic_atom": 0.6}]}, "ground_state": {"method": "r²SCAN+U", "program": "dft", "energy_above_hull_meV_per_atom": 64}, "notes_on_the_results": {"notes": ["By their coarse meshes of k-points, the list's energies can be several meV off.", "The crystal's relaxation began in space group R-3m with 11 atoms in the primitive cell, and didn't keep that symmetry.", "Spins are parallel out to 2.84 Å, and opposed in all of the Co–Co pairs at 4.18 Å and in half at 4.76 Å. The spins form (−1 1 1) layers 1.6 to 2.8 Å apart, two up and two down.", "This is the lowest state found from 13 collinear starts. The list's distances and energies, per Co, are from rougher runs with fewer k-points, on the structure relaxed from parallel spins. With the full k-points, and relaxed only where that promised a gain, this state lies 1.9 meV per Co below parallel spins. Relaxing this order promised next to no gain, so its structure is the one to which the parallel start relaxed. The list leaves out further states, from +0.3 up.", "The electrons with a U may settle in several states, and this is the lowest that a search found in this cell. The orbitals with a U have less symmetry than the starting structure, and the atoms were free to follow. A run that starts from free atoms' orbitals, with high parallel spins, ends instead in a metal. That lies 66 meV per atom above the lowest state that a search of the orbitals finds, with both on a starting guess that a learned potential had relaxed and DFT hadn't."]}}